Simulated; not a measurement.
{"formula": "CaAuGa", "space_group": "Pnma", "property": "plasma frequency and Fermi velocity", "method": {"name": "r²SCAN", "program": "The DFT code and BoltzTraP2 26.3.1", "known_error": "In our tests on 28 metals, its plasma frequencies missed the measured ones by 13% in the median and were mostly too high, most of all in the magnets Fe and FeSn, at 1.7 and 2.6 times the measured."}, "notes": ["BoltzTraP2 interpolated the bands from 2484 irreducible k-points. The sums over the Fermi surface are at 300 K, without spin–orbit coupling. The plasma frequency is Drude's, unscreened. All electrons are taken to have one mean free path λ, which isn't calculated. Correlations that make electrons heavier are left out.", "The remaining notes are on the crystal's structure and ground state.", "A real form can lie above another if it is made at high pressure or temperature. DFT can also misrank two forms, as r²SCAN puts rutile above anatase, and hcp Co above bcc."], "caution": "The crystal's structure or ground state is in some doubt; see the notes after the results.", "structure": {"cell": {"a": 7.298, "b": 4.548, "c": 7.666}, "sites": [["Ca", "4c", 0.0062, 0.25, 0.1994], ["Au", "4c", 0.2956, 0.25, 0.907], ["Ga", "4c", 0.1802, 0.25, 0.5802]], "relaxed_in": "r²SCAN", "starting_structure": "a measured one from the Crystallography Open Database"}, "values": {"plasma_frequency_eV": 4.03, "rms_fermi_velocity_1e5_m_per_s": 5.63, "resistivity_times_mean_free_path_1e-16_ohm_m2": 19.0, "lowest_plasma_frequency_eV": 3.2, "highest_plasma_frequency_eV": 4.55, "resistivity_times_mean_free_path_along_best_axis_1e-16_ohm_m2": 16.2, "resistivity_times_mean_free_path_along_worst_axis_1e-16_ohm_m2": 28.6}, "ground_state": {"method": "r²SCAN", "program": "dft", "energy_above_hull_meV_per_atom": 7, "magnetic_order": "none"}, "notes_on_the_results": {"notes": ["The plasma frequency is 4.55 eV along b, 4.22 along c and 3.20 along a, with a root mean square of 4.03.", "The resistivity times λ is 16.2 × 10⁻¹⁶ Ω m² along b, 16.2 along c and 28.6 along a, with a harmonic mean of 19.0.", "The remaining notes are on the crystal's structure and ground state.", "The crystal lies 7 meV per atom above another structure of this formula, one built by analogy with a form of AcAuGa, in space group Imm2."]}, "run_times": {"this_property": ["r²SCAN single point with band energies, 10 runs (12 atoms, 200 k-points): from 11 s (bands at 63 k-points) to 49 s (bands at 1,242 k-points) on 16 vCPUs (AMD EPYC), summing to 4.3 min.", "BoltzTraP2, band interpolation and Boltzmann transport, 5 runs (12 atoms, 8 bands): from 5 s (63 irreducible k-points) to 40 s (2,484 irreducible k-points) on 4 vCPUs (AMD EPYC), summing to 67 s.", "Together these used 74 vCPU-minutes."]}}